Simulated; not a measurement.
{"formula": "FeNiIr2", "space_group": "C2/m", "property": "magnetic ground state among collinear orders", "method": {"name": "r²SCAN", "program": "dft", "known_error": "On metals of V to Ni other than oxides and halides in our tests, it told rightly whether a magnet has a net moment or is an antiferromagnet in 82 of 96, made strong magnets' net moments 14% too large on average, and gave moments to 13 of 22 that have no magnetic order. Its competing phases and elements may have used any of our builds. Put on one zero, their energies agreed within 0.13 meV per atom in nine of ten, but about one magnetic run in fifty ended in another state."}, "notes": ["The moments are spins alone, and a site's is that within a sphere whose radius is about 0.4 of its atom's shortest bond.", "The values with spin–orbit coupling rest on a further run, with no atom moved and the spins started along c. All the others leave it out.", "r²SCAN puts the magnetic metals Cr, Fe and Co too low in energy beside many of their compounds, so one that has been made can seem unstable, most of all where that element is among its competing phases.", "Plain r²SCAN's moments in the antiferromagnetic metals that we tested were about right where the measured ones are large, but 1 to 2 μB too high where those are about 2 μB or less. Plain r²SCAN also gives moments, small or large, to many metals that have no magnetic order."], "caution": "Some of these results are doubtful; see the notes after them.", "structure": {"cell": {"a": 8.502, "b": 2.676, "c": 4.646, "beta": 100.43}, "sites": [["Fe", "2a", 0, 0, 0], ["Ni", "2d", 0, 0.5, 0.5], ["Ir", "4i", 0.2517, 0, 0.7488]], "relaxed_in": "r²SCAN", "starting_structure": "a calculated one from the Alexandria database"}, "values": {"magnetic_order": "antiferromagnetic", "kind_of_order_is_decided_in_this_method": true, "net_moment_μB_per_formula_unit": 0.0, "site_moments_μB": {"Fe": [3.14, -3.14], "Ni": [0.8, -0.8]}, "with_spin_orbit": {"sizes_of_spin_moments_μB": {"Fe": 3.13, "Ni": 0.79}}, "without_it_on_the_same_k_points": {"sizes_of_spin_moments_μB": {"Fe": 3.14, "Ni": 0.81}}, "list_of_orders": [{"order": "the ground state's order (spins opposed in none of the Fe–Fe pairs at 2.68 Å, all at 4.49 Å and none at 4.64 Å)", "energy_meV_per_magnetic_atom": -22}, {"order": "parallel spins", "energy_meV_per_magnetic_atom": 0}, {"order": "spins opposed in half of the Fe–Fe pairs at 2.68 Å, 1/4 at 4.49 Å and none at 4.64 Å", "energy_meV_per_magnetic_atom": 12.7}, {"order": "spins opposed in none of the Fe–Fe pairs at 2.68 Å, none at 4.49 Å and all at 4.64 Å", "energy_meV_per_magnetic_atom": 13.9}, {"order": "spins opposed in all of the Fe–Fe pairs at 2.68 Å, half at 4.49 Å and all at 4.64 Å", "energy_meV_per_magnetic_atom": 18.2}]}, "ground_state": {"method": "r²SCAN", "program": "dft", "energy_above_hull_meV_per_atom": 40}, "notes_on_the_results": {"notes": ["By their coarse meshes of k-points, the list's energies can be several meV off.", "Spins are parallel out to 2.68 Å, and opposed in all of the Fe–Fe pairs at 4.46 Å and in all of the Ni–Ni pairs at 4.46 Å. The spins form alternating (100) layers, 4.2 Å apart.", "This is the lowest state found from 11 collinear starts. The list's distances and energies, per Fe or Ni atom, are from rougher runs with fewer k-points, on the structure relaxed from parallel spins. With the two compared states relaxed and with the full k-points, this state lies 23 meV per Fe or Ni atom below parallel spins. The list leaves out further states, from +16.8 up."]}}